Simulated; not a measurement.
{"material": "amorphous Sb₃₃Ge₅Te₆₂", "nominal_atomic_percent": {"Ge": 5.0, "Sb": 33.0, "Te": 62.0}, "how_its_cells_were_made": "A learned potential (a NEP) cooled 6 melts of about 100 atoms (starting temperature 1200 K) at 2.1 K/ps, under 0.3 GPa, and another, PET-MAD, annealed them. VASP, in r²SCAN+rVV10 without spin, then relaxed each glass's atoms and volume at 0 K. The melts were cooled under a load, which was chosen to bring six trial glasses near their measured densities. So fast a quench leaves more disorder than a real glass has, and the composition may really crystallise or unmix.", "cell": "Number 1 of 6. One cell's values scatter about the glass's.", "atoms_in_the_cell": {"Ge": 5, "Sb": 32, "Te": 61}, "structure": {"method": "A learned potential's quench, last relaxed in r²SCAN+rVV10 by our DFT code.", "cubic_cell_side_angstrom": 15.187, "positions_angstrom": {"Ge": [[12.92, 3.53, 7.18], [5.83, 0.65, 4.64], [11.45, 9.65, 8.3], [1.67, 5.14, 9.43], [5.14, 11.47, 13.3]], "Sb": [[0.85, 0.1, 7.71], [6.1, 3.42, 10.42], [14.41, 11.34, 4.81], [7.18, 9.38, 10.31], [5.33, 3.29, 1.86], [0.24, 14.71, 0.56], [8.61, 4.11, 13.54], [5.93, 12.07, 1.98], [0.2, 6.3, 13.21], [9.41, 12.54, 8.54], [13.37, 6.13, 8.21], [8.53, 9.58, 14.5], [9.28, 4.81, 8.09], [7.41, 14.2, 13.13], [11.54, 8.01, 12.67], [10.57, 9.12, 4.32], [6.47, 4.91, 5.58], [2.5, 13.87, 4.15], [11.04, 12.38, 13.39], [13.34, 13.11, 10.16], [11.06, 13.65, 4.53], [9.2, 0.7, 1.54], [2.74, 9.82, 3.51], [12.21, 1.42, 14.35], [4.32, 12.18, 9.31], [1.86, 13.9, 11.72], [2.01, 8.72, 9.07], [3.9, 1.82, 13.45], [13.02, 5.63, 4.24], [5.37, 7.44, 1.31], [14.06, 1.71, 3.78], [2.01, 5.46, 3.32]], "Te": [[8.84, 2.9, 10.99], [8.89, 9.99, 7.45], [0.65, 11.76, 2.39], [14.55, 13.16, 12.82], [2.9, 6.78, 11.06], [14.74, 14.22, 5.4], [2.93, 11.21, 11.69], [4.88, 11.48, 4.53], [7.22, 5.37, 1.84], [5.72, 4.62, 13.03], [5.03, 9.65, 8.29], [8.87, 6.5, 5.89], [8.87, 12.51, 0.03], [3.87, 10.85, 0.5], [0.6, 12.56, 8.88], [1.66, 10.35, 6.11], [11.73, 11.42, 2.91], [11.9, 12.66, 7.12], [5.68, 8.89, 12.81], [7.3, 2.75, 7.29], [12.73, 8.66, 6.05], [11.44, 3.37, 4.99], [5.3, 0.6, 11.34], [6.88, 12.22, 10.54], [11.38, 7.05, 2.49], [5.07, 6.18, 7.74], [12.74, 14.77, 1.58], [11.75, 3.89, 12.59], [7.63, 9.16, 2.02], [13.36, 0.75, 10.39], [9.97, 14.73, 12.0], [8.89, 6.93, 12.8], [1.55, 2.28, 11.79], [3.12, 4.94, 0.81], [1.53, 1.09, 2.65], [8.39, 12.8, 4.51], [0.15, 2.93, 6.2], [4.21, 2.9, 4.47], [12.73, 5.78, 14.39], [7.8, 14.15, 6.8], [11.03, 7.04, 9.48], [14.45, 4.68, 10.42], [10.1, 10.49, 11.5], [11.39, 9.55, 15.08], [4.42, 7.3, 4.01], [0.37, 7.75, 2.64], [7.16, 6.15, 9.57], [14.38, 8.91, 9.79], [14.44, 4.17, 2.24], [14.98, 2.11, 14.52], [7.24, 1.32, 14.77], [4.71, 14.77, 2.34], [7.92, 2.14, 3.58], [3.47, 15.01, 6.7], [11.63, 1.58, 8.4], [10.79, 2.99, 1.11], [1.09, 8.3, 0.02], [2.81, 2.8, 9.27], [14.77, 8.98, 12.56], [3.04, 14.36, 14.3], [1.62, 6.58, 7.21]]}}, "density": {"method": "The volume that VASP's r²SCAN+rVV10 gave after the learned potential's quench.", "known_error": "It was about 4% under the measured density in 32 chalcogenide glasses and films.", "g_per_cm3": 5.71}, "thermal_conductivity": {"method": "Calculated by the harmonic theory of Allen and Feldman, in r²SCAN+rVV10 without spin, by our plane-wave PAW DFT code. That relaxed the cell's atoms again at its volume, to 0.003 eV/Å, and found its force constants by perturbation theory, at 300 eV and Γ. They were interpolated to 4×4×4 wavevectors, with the long-ranged forces of the Born charges. A mode's diffusivity sums its couplings to the others by the heat flux, and we gave that sum's delta function a Gaussian's standard deviation of 0.27 meV, which is four spacings of the lower half of the modes. The modes have Bose–Einstein statistics, and the structure is frozen at every temperature. Anharmonicity, the long free paths of sound waves, any electrons' heat and a film's interfaces are left out.", "known_error": "It usually reads low, and it failed its check on changes. For about 35 chalcogenide glasses and films at room temperature, it gave a median of about 0.75 of the measured value, and 0.6 to 1.15 for eight in ten. Most bulk selenides read about 0.7, as did Ge₂Sb₂Te₅, the best-measured film, while one laboratory's films and two Te-rich glasses mostly read high. It followed the changes among bulk Ge–Ga–Se glasses, but among like tellurides it did worse than assuming none. Other temperatures are unchecked, and many such glasses soften or crystallise below 600 K.", "cautions": ["Some of these results are doubtful; see the notes after them."], "at_300_k_w_per_m_k": 0.158, "along_x_y_and_z_at_300_k_w_per_m_k": [0.15, 0.172, 0.152], "by_temperature_w_per_m_k": {"100 K": 0.147, "150 K": 0.154, "200 K": 0.156, "250 K": 0.157, "300 K": 0.158, "400 K": 0.159, "500 K": 0.159, "600 K": 0.159}, "notes_on_the_results": {"cautions": ["In this cell, some interpolated modes away from Γ are imaginary, and are left out.", "In this cell, halving or doubling the Gaussian changes the value at 300 K by 13%.", "In this cell, halving or doubling the Gaussian changes the value at 100 K by 15%."]}}, "dielectric_response": {"method": "Perturbation theory in r²SCAN+rVV10 by our DFT code, on one shifted k-point, with the ions' part from the harmonic modes at Γ. One soft mode can dominate that part in a cell.", "known_error": "These weren't checked against measurements, and defect levels in a quenched cell's gap can inflate them. In 99 chalcogenide cells the electronic constant was a median 6% above that of a method in VASP, and the static one 9%. In this cell, the program warned that the k-points may be too few for this response.", "electronic_dielectric_constant": 17.4, "static_dielectric_constant": 44.9, "mean_born_charges_e": {"Ge": 2.13, "Sb": 3.49, "Te": -2.01}}, "notes_on_the_results": {"remarks": ["6 of the 6 melts showed Bragg peaks at first, and ended amorphous only when cooled again, faster."]}, "run_times": ["r²SCAN+rVV10 relaxation, perturbation theory with a field and Allen–Feldman sums in our DFT code (98 atoms): 3,167 s on 16 vCPUs (AMD EPYC)."]}